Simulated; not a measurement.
{"formula": "Y4Sc3S8", "space_group": "C2/m", "property": "optical response and colour of a metal", "method": {"name": "r²SCAN", "program": "dft", "known_error": "In our tests on 21 metals, its reflectance near 633 nm missed the measured one by 4 percentage points in the median, but by 19 to 28 in copper, TiN and AuAl₂, and in an earlier test by 38 in VN."}, "notes": ["The spectrum is that of independent particles, without local fields or spin–orbit coupling. The free electrons' damping isn't calculated, but taken as 0.1 eV. The transitions between bands are smeared by 0.1 eV, and their lifetimes, which would smooth peaks and dips, are left out.", "A reflectance is a flat surface's at normal incidence, and the colour is that of its mirror reflection in daylight. They and ε are means over polarisations. The film is free-standing and has that mean ε, and the sunlight is AM1.5G. The sphere is far smaller than the wavelength, and a value for a range is a mean over photon energy. The dip is the lowest clear local minimum from 390 to 750 nm, and its place is only rough.", "The lowest plasmon is taken as the first energy at which ε₁ rises through zero with an ε₂ under 2, or under 5 if that zero is sharp. The strongest peak of energy loss can lie far higher."], "structure": {"cell": {"a": 10.773, "b": 10.768, "c": 7.582, "beta": 134.7}, "sites": [["Y", "2a", 0, 0, 0], ["Y", "2d", 0, 0.5, 0.5], ["Y", "4e", 0.25, 0.25, 0], ["Sc", "2c", 0, 0, 0.5], ["Sc", "4f", 0.25, 0.25, 0.5], ["S", "4g", 0, 0.2533, 0], ["S", "4h", 0, 0.2449, 0.5], ["S", "4i", 0.248, 0, 0.5066], ["S", "4i", 0.2478, 0, 0.9894]], "relaxed_in": "r²SCAN", "starting_structure": "a calculated one from the Alexandria database"}, "values": {"unscreened_plasma_energy_of_free_electrons_eV": 4.35, "least_unscreened_plasma_energy_over_polarisations_eV": 4.24, "polarisation_of_plasmon_and_onset": "none, as they are those of the mean ε", "lowest_plasmon_eV": 2.24, "interband_onset_eV": null, "width_of_clear_window_above_plasmon_eV": 1.02, "reflectance_percent": {"450 nm": 7, "550 nm": 15, "633 nm": 53, "650 nm": 59}, "permittivity_at_633_nm": {"ε1": -1.8, "ε2": 1.5}, "dip_in_reflectance": {"wavelength_nm": 500, "reflectance_percent": 4}, "interband_ε2": {"0.5 eV": 13, "0.75 eV": 8.3, "1 eV": 4.0, "1.25 eV": 2.4, "1.5 eV": 1.6, "2 eV": 1.2, "3 eV": 0.74, "5 eV": 5.5}, "plasmonic_quality_−ε1/ε2_at_633_nm": 1.2, "colour_CIELAB": {"L*": 54, "a*": 39, "b*": 39, "C*": 55}, "sunlight_absorbed_by_an_opaque_piece_percent": 42, "daylight_through_a_10_nm_film_percent": 88, "width_of_hyperbolic_range_eV": 0.0, "absorption_of_a_small_sphere_in_water_um2_per_um3": {"400 to 700 nm": 26, "700 to 1350 nm": 22}, "mean_interband_ε2_from_800_to_2500_nm": 5.1}, "ground_state": {"method": "r²SCAN", "program": "dft", "energy_above_hull_meV_per_atom": 39, "magnetic_order": "none"}, "notes_on_the_results": {"notes": ["The free electrons' plasma energy is 4.35 eV (4.5 at 9° from c, 4.3 along b and 4.2 nearly perpendicular to the bc plane). With the transitions between bands, the lowest plasmon lies at 2.24 eV, where the mean ε₁ rises through zero and ε₂, with the free electrons' part, is 1.1.", "The mean ε₂ of the transitions between bands is already over 1 at 0.3 eV, the lowest energy that is looked at, so no onset is given. But it falls under 1 higher up. Counting only energies below 5 eV, it stays there longest from 2.18 eV, and that stretch ends at 3.26 eV. It stays under 1 from the plasmon up to 3.26 eV, which is a clear window of 1.02 eV.", "At 633 nm, depending on the polarisation, the reflectance runs from 48 to 58%, a contrast of 10 points.", "Between 0.5 and 5 eV, a small sphere of it in water absorbs with its most prominent peak at 1.79 eV, where its cross-section for each volume is 115 μm² per μm³ and ε is −3.5 + 1.5i for the polarisation that absorbs most. The sphere's plasmon needs ε₁ near −3.5 and a small ε₂.", "From 7.65 eV to 8 eV, the highest that is looked at, ε₁ is negative for one polarisation and positive for another. But to count as hyperbolic it has to be larger in size than ε₂ in both, and no such range is 0.05 eV wide. Within that stretch it comes nearest at 7.92 eV, where ε is −0.40 + 6.1i at 5° from a and 0.74 + 7.0i nearly perpendicular to the ab plane."]}, "run_times": {"this_property": ["r²SCAN single point with independent-particle optics (15 atoms, 192 k-points, 96-point k-mesh for the optics, 188 bands, k·p interpolation between the k-points): 55 s on 16 vCPUs (AMD EPYC)."]}}